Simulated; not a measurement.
{"conductor": "Zr (hcp)", "boundary": "(11-28)[1-100] symmetric tilt boundary", "disorientation_deg": 44, "series": ["The resistance of grain boundaries in Zr (hcp): symmetric tilt about [1-100]", "The resistance of the (11-28)[1-100] symmetric tilt boundary in hcp conductors"], "method": "Landauer transmission at zero bias between two semi-infinite perfect crystals, from plane-wave PAW DFT in our DFT code, in r²SCAN, PBEsol and LAK (the meta-GGA of Lebeda, Aschebrock and Kümmel), all on one structure. The junction's potential comes from a slab of 182 atoms, with about 15 Å or more of each crystal, k-points that span 38 Å or more, a Gaussian smearing of 0.1 eV and no search for lower electronic states. Each crystal's potential comes from a bulk run of its own. The plane waves fade out smoothly around 300 eV in r²SCAN, 300 eV in PBEsol and 570 eV in LAK. The conductance per area, G, is averaged over the electrons' energies at 300 K, with the atoms at rest, and is summed over 242 inequivalent k-points in r²SCAN, which the program refined. With G₁ and G₂ the perfect crystals' ballistic conductances, the specific resistance is 1/G − (1/G₁ + 1/G₂)/2, a formula that takes the arriving electrons' directions to be randomised. 1 fΩ m² is 10⁻¹⁵ Ω m². In r²SCAN, PBEsol and LAK we left out the program's second self-consistent run, at 300 K and on refined k-points.", "structure_found_by": "The clean boundary is flat, ordered and at 0 K. 3,366 trials on interatomic potentials, ranked by the learned potential PET-MAD, proposed its forms. r²SCAN relaxed the best in a periodic bicrystal, whose boundaries are about 13 Å apart, and this is the lowest that ended soundly, or the simplest that ties with it. It was then set between two perfect crystals at r²SCAN's lattice, which were held at the offset of that bicrystal's grains, and r²SCAN relaxed the 25 Å between them again, in a slab with about 7 Å or more of each.", "tests": "On 15 ordered grain boundaries in 11 conductors, 25 Å of each crystal in the slab changed the resistance by at most 0.5%. Relaxing a region about 10 Å thicker around each of those boundaries changed its resistance by at most 2%. As a second code, SIESTA with TBtrans repeated 200 of our smaller ordered boundaries in PBEsol, on the same structures and by the same formula. Of those, 95 had a guest, and 183 were drawn at random. It gave no result on 2 more. Our DFT code's whole resistance differed from SIESTA's by a median 1.3%, and by at most 20%.", "lab_check": "This method missed its lab check. As a share of what measured polycrystals show for each boundary crossed, which is itself uncertain by up to twofold, the median resistance of clean coincidence boundaries was about 90% in Al, 20% in Cu and 20% in Ni. Against less certain measurements it was about 50% in Au and 80% in Mo. Aluminium's coherent twin resisted 9 times as much as in its one measurement, in each of two programs. Earlier studies by this method missed too, as real boundaries in bulk metals resisted more than the calculated ones.", "doubts": ["Some of these results are doubtful; see the notes after them."], "results": {"r²SCAN": {"specific_resistance_fOhm_m2": 3.01, "conductance_per_fOhm_m2": 0.2121, "perfect_crystal's_ballistic_conductance_per_fOhm_m2": 0.588, "percent_of_channels_reflected": 63.9, "program's_estimate_of_the_k_sum's_error_in_the_conductance_percent": 0.9}, "PBEsol": {"specific_resistance_fOhm_m2": 2.99, "conductance_per_fOhm_m2": 0.2186, "perfect_crystal's_ballistic_conductance_per_fOhm_m2": 0.632, "percent_of_channels_reflected": 65.4, "program's_estimate_of_the_k_sum's_error_in_the_conductance_percent": 0.9}, "LAK": {"specific_resistance_fOhm_m2": 3.2, "conductance_per_fOhm_m2": 0.1997, "perfect_crystal's_ballistic_conductance_per_fOhm_m2": 0.553, "percent_of_channels_reflected": 63.9, "program's_estimate_of_the_k_sum's_error_in_the_conductance_percent": 0.7}}, "range_across_methods_as_percent_of_their_mean": 6.7, "resistivity_that_one_such_boundary_across_a_line_every_10_nm_would_add_uOhm_cm": {"r²SCAN": 30.1, "PBEsol": 29.9, "LAK": 32.0}, "copper_calculated_likewise": {"boundary": "Σ5 (210)[001] symmetric tilt boundary", "specific_resistance_fOhm_m2": {"r²SCAN": 0.142, "PBEsol": 0.14, "LAK": 0.146}, "this_boundary's_over_that": {"r²SCAN": 21, "PBEsol": 21, "LAK": 22}}, "the_boundary": {"about": "In r²SCAN, for the clean boundary in the periodic bicrystal. A bond joins atoms within 3.9 Å. An atom is disturbed if its neighbours lie, as a root mean square, over a tenth of the shortest bond from their places in either grain. The grains are distorted even in their middles, so the bicrystal's two boundaries interact. ", "lattice_constants_A": [3.245, 3.245, 5.154], "energy_J_m2": 0.631, "excess_volume_A3_per_A2": -0.02, "repeat's_area_A2": 78.5, "the_boundary's_plane_is": "a mirror", "disturbed_atoms_per_nm2": 38.2, "net_bonds_missing_per_nm2": -2.5, "shortest_distances_A": {"bicrystal": {"Zr–Zr": 2.86}, "bulk": {"Zr–Zr": 3.19}}}, "its_electrons": {"method": "r²SCAN", "percent_reflected_at_0.15_eV_below_the_Fermi_level_at_it_and_0.15_eV_above": [64, 63, 69]}, "structure": {"repeat_in_the_plane_A": [[5.6207, 0.0, 0.0], [0.0, 13.9661, 0.0]], "lower_crystal": {"fills_the_heights_below_A": 0.291, "vectors_A": [[5.6207, 0.0, 0.0], [0.0, 13.9661, 0.0], [-2.8103, 1.508, 0.5988]], "atoms_A": [["Zr", 3.279, 8.77, 8.374], ["Zr", 5.152, 9.721, 5.979]]}, "atoms_between_A": [["Zr", 0.463, 3.126, 0.587], ["Zr", 2.347, 10.109, 0.587], ["Zr", 3.274, 4.634, 1.192], ["Zr", 5.157, 11.617, 1.192], ["Zr", 0.466, 6.149, 1.784], ["Zr", 2.344, 13.132, 1.784], ["Zr", 3.291, 7.648, 2.383], ["Zr", 5.14, 0.665, 2.383], ["Zr", 0.456, 9.14, 2.97], ["Zr", 2.355, 2.157, 2.97], ["Zr", 3.264, 10.698, 3.591], ["Zr", 5.167, 3.715, 3.591], ["Zr", 0.518, 12.175, 4.175], ["Zr", 2.292, 5.192, 4.175], ["Zr", 3.263, 13.626, 4.791], ["Zr", 5.168, 6.643, 4.791], ["Zr", 0.433, 1.271, 5.353], ["Zr", 2.378, 8.254, 5.353], ["Zr", 3.308, 2.765, 5.948], ["Zr", 5.123, 9.748, 5.948], ["Zr", 0.461, 4.183, 6.691], ["Zr", 2.35, 11.166, 6.691], ["Zr", 5.231, 12.739, 7.093], ["Zr", 3.2, 5.756, 7.093], ["Zr", 0.44, 7.349, 7.696], ["Zr", 2.37, 0.366, 7.696], ["Zr", 5.126, 1.642, 8.381], ["Zr", 3.305, 8.625, 8.381], ["Zr", 2.511, 3.277, 8.98], ["Zr", 0.299, 10.26, 8.98], ["Zr", 3.471, 12.066, 9.59], ["Zr", 4.96, 5.083, 9.59], ["Zr", 0.657, 13.113, 10.011], ["Zr", 2.154, 6.13, 10.011], ["Zr", 5.427, 8.002, 10.884], ["Zr", 3.004, 1.019, 10.884], ["Zr", 2.423, 9.676, 11.1], ["Zr", 0.387, 2.693, 11.1], ["Zr", 5.346, 0.05, 12.557], ["Zr", 3.085, 7.033, 12.557], ["Zr", 2.419, 12.365, 12.557], ["Zr", 0.391, 5.382, 12.557], ["Zr", 5.161, 10.842, 12.557], ["Zr", 3.27, 3.859, 12.557], ["Zr", 2.423, 9.676, 14.014], ["Zr", 0.387, 2.693, 14.014], ["Zr", 3.004, 1.019, 14.231], ["Zr", 5.427, 8.002, 14.231], ["Zr", 2.154, 6.13, 15.104], ["Zr", 0.657, 13.113, 15.104], ["Zr", 4.96, 5.083, 15.524], ["Zr", 3.471, 12.066, 15.524], ["Zr", 0.299, 10.26, 16.135], ["Zr", 2.511, 3.277, 16.135], ["Zr", 5.126, 1.642, 16.733], ["Zr", 3.305, 8.625, 16.733], ["Zr", 2.37, 0.366, 17.419], ["Zr", 0.44, 7.349, 17.419], ["Zr", 3.2, 5.756, 18.022], ["Zr", 5.231, 12.739, 18.022], ["Zr", 0.461, 4.183, 18.424], ["Zr", 2.35, 11.166, 18.424], ["Zr", 5.123, 9.748, 19.166], ["Zr", 3.308, 2.765, 19.166], ["Zr", 2.378, 8.254, 19.762], ["Zr", 0.433, 1.271, 19.762], ["Zr", 5.168, 6.643, 20.324], ["Zr", 3.263, 13.626, 20.324], ["Zr", 2.292, 5.192, 20.94], ["Zr", 0.518, 12.175, 20.94], ["Zr", 5.167, 3.715, 21.524], ["Zr", 3.264, 10.698, 21.524], ["Zr", 2.355, 2.157, 22.144], ["Zr", 0.456, 9.14, 22.144], ["Zr", 5.14, 0.665, 22.732], ["Zr", 3.291, 7.648, 22.732], ["Zr", 2.344, 13.132, 23.331], ["Zr", 0.466, 6.149, 23.331], ["Zr", 5.157, 11.617, 23.922], ["Zr", 3.274, 4.634, 23.922], ["Zr", 2.347, 10.109, 24.527], ["Zr", 0.463, 3.126, 24.527]], "upper_crystal": {"fills_the_heights_above_A": 24.824, "vectors_A": [[-5.6207, 0.0, 0.0], [0.0, -13.9661, 0.0], [2.8103, -1.508, 0.5988]], "atoms_A": [["Zr", 2.342, 5.197, 20.932], ["Zr", 0.468, 4.246, 18.537]]}}, "notes_on_the_results": {"doubts": ["Its disturbed atoms lie in separate layers, or spread over more than 9 Å, so it may include a fault beside the named boundary, and its values are those of the whole.", "The bicrystal in which it was searched was distorted even in its grains' middles, so thicker grains may have another form."]}, "run_times": ["r²SCAN relaxation between two leads, in our DFT code (130 atoms): 151 s on 32 vCPUs (AMD EPYC).", "r²SCAN transmission in our DFT code (182 atoms): 1,911 s on 32 vCPUs (AMD EPYC).", "PBEsol transmission in our DFT code (182 atoms): 2,010 s on 32 vCPUs (Intel Xeon).", "LAK transmission in our DFT code (182 atoms): 14,028 s on 32 vCPUs (Intel Xeon)."]}